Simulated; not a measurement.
{"formula": "LiCl", "space_group": "Fm-3m", "property": "relaxed structure and ground state", "method": {"name": "RPBE", "program": "dft", "in_general": "The crystal is relaxed with density functional theory in a plane-wave PAW code, using RPBE, a GGA functional, with spin. DFT starts from a learned potential's guess (PET-MAD or PET-OMat) where that lies near the starting structure, and from the starting structure too where the guess goes far. A few collinear magnetic orders are tried wherever a moment survives, and the relaxation keeps the starting symmetry unless such an order lowers it. All this is at 0 K, for perfectly ordered crystals, without zero-point energy, spin–orbit coupling, a Hubbard U or long-range dispersion forces."}, "values": {"volume_Å3_per_atom": 18.18, "density_g_per_cm3": 1.94, "formation_energy_eV_per_atom": -1.764, "band_gap_eV": 6.18, "least_direct_gap_eV": 6.18, "magnetic_order": "none"}, "structure": {"cell": {"a": 5.259}, "sites": [["Li", "4a", 0, 0, 0], ["Cl", "4b", 0.5, 0.5, 0.5]], "relaxed_in": "RPBE", "starting_structure": "a measured one from the Crystallography Open Database", "before_relaxation": {"space_group": "Fm-3m", "cell": {"a": 5.143}, "sites": [["Li", "4a", 0, 0, 0], ["Cl", "4b", 0.5, 0.5, 0.5]]}}, "measured": ["Measured at an unlisted temperature: a = 5.143 Å (Physikalische Zeitschrift 24, 209, 1923; COD 1010326). Cells that old were often given in kX units, and so may be 0.2% too short. The relaxed volume is 6.9% larger."], "notes_on_the_results": {"notes": ["Relaxed LiCl: space group Fm-3m, 2 atoms in the primitive cell, 18.18 Å³ per atom, 1.94 g/cm³", "Neighbours: Li has 6 Cl at 2.63 Å [LiCl₆ octahedron]. Cl has 6 Li at 2.63 Å. The shortest Li–Li distance is 3.72 Å.", "Formation energy: −1.764 eV per atom, from bcc Li (space group Im-3m) and Cl₂ molecules.", "Magnetism: no moments survive from a start with parallel spins.", "Band gap (RPBE): 6.18 eV, direct, at Γ. The valence bands are as high at a point near k = (0.12, 0.12, 0), to within 0.01 eV. Here k is in the reciprocal axes of the conventional cell."]}, "run_times": {"this_calculation": ["RPBE single point, 2 runs (2 atoms): 2 s (1,024 k-points) and 3 s (7×7×7 k-mesh, spin-polarised) on 4 vCPUs (Intel Xeon).", "RPBE relaxation (2 atoms, 7×7×7 k-mesh, 5 steps): 8 s on 4 vCPUs (Intel Xeon).", "RPBE single point with band energies, 2 runs (2 atoms, 6×6×6 k-mesh): 1 s (bands at 9 k-points) and 2 s (bands at 69 k-points) on 4 vCPUs (Intel Xeon).", "Together these used 64 vCPU-seconds."]}}